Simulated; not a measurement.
{"formula": "La3Y2NbN6", "space_group": "C2/m", "property": "relaxed structure and formation energy", "method": {"name": "r²SCAN", "program": "dft", "known_error": "On compounds other than oxides and halides in our tests, it missed measured formation enthalpies by 0.06 eV per atom and volumes by 1.6% on average. Its competing phases and elements may have used any of our builds. Put on one zero, their energies agreed within 0.13 meV per atom in nine of ten, but about one magnetic run in fifty ended in another state."}, "notes": ["A learned potential took the relaxation's first steps, and DFT finished it. No distortion of lower symmetry was looked for, except any that an order of spins or orbitals brings, so the crystal may be unstable against one.", "The hull is built from a list of measured and predicted phases of these elements, in the same method. Most of those were relaxed by a learned potential and then loosely by DFT, which in a few left the potential's cell as it was.", "In our tests the cohesive energies of 22 transition metals missed by 0.4 eV per atom on average, and a compound carries its elements' errors in proportion.", "The states at the Fermi level are averaged over about 0.1 eV.", "A label such as La1 counts that element's sites, in the structure's order.", "Our list of phases has no other structure of this formula, so none was compared."], "structure": {"cell": {"a": 6.019, "b": 10.417, "c": 6.182, "beta": 108.83}, "sites": [["La", "2a", 0, 0, 0], ["La", "4g", 0, 0.3333, 0], ["Y", "4h", 0, 0.1668, 0.5], ["Nb", "2d", 0, 0.5, 0.5], ["N", "4i", 0.2661, 0, 0.7193], ["N", "8j", 0.2236, 0.3475, 0.7126]], "relaxed_in": "r²SCAN", "before_relaxation": {"source": "a calculated one from the Alexandria database", "space_group": "C2/m", "cell": {"a": 6.055, "b": 10.475, "c": 6.187, "beta": 108.98}, "sites": [["La", "2a", 0, 0, 0], ["La", "4g", 0, 0.3336, 0], ["Y", "4h", 0, 0.1668, 0.5], ["Nb", "2d", 0, 0.5, 0.5], ["N", "4i", 0.2648, 0, 0.7217], ["N", "8j", 0.2258, 0.3465, 0.7159]]}}, "values": {"formation_energy_eV_per_atom": -1.588, "energy_above_hull_meV_per_atom": 62, "cohesive_energy_eV_per_atom": 6.19, "band_gap_eV": 0.0, "states_at_fermi_level_per_eV_per_atom": 0.23, "unenhanced_sommerfeld_coefficient_mJ_per_K2_per_mol_of_atoms": 0.55, "density_g_per_cm3": 6.98, "volume_Å3_per_atom": 15.29, "magnetic_order": "none", "dimensions_of_bonding": 3, "is_polar": false, "nearest_neighbours_Å": {"Nb–N": 2.22, "Y–N": 2.43, "La–N": 2.54}, "neighbours": {"La1": "6 N (4 at 2.56 and 2 at 2.71 Å), 6 La at 3.47 Å, 4 Y at 3.55 Å and 2 Nb at 3.55 Å [LaN₆ octahedron, angles 77 to 103°]", "La2": "6 N (2 at 2.54, 2 at 2.56 and 2 at 2.75 Å), 6 La at 3.47 Å, 4 Y (2 at 3.54 and 2 at 3.55 Å) and 2 Nb at 3.55 Å [LaN₆ octahedron, angles 78 to 98°]", "Y": "6 N (2 at 2.43, 2 at 2.44 and 2 at 2.45 Å), 3 Nb (1 at 3.47 and 2 at 3.48 Å), 3 Y at 3.47 Å and 6 La (2 at 3.54 and 4 at 3.55 Å) [YN₆ octahedron, angles 79 to 96°]", "Nb": "6 N (4 at 2.22 and 2 at 2.25 Å), 6 Y (2 at 3.47 and 4 at 3.48 Å) and 6 La at 3.55 Å [NbN₆ octahedron]", "N1": "1 Nb at 2.25 Å, 2 Y at 2.45 Å and 3 La (2 at 2.54 and 1 at 2.71 Å)", "N2": "1 Nb at 2.22 Å, 2 Y at 2.43 and 2.44 Å and 3 La (2 at 2.56 and 1 at 2.75 Å)"}, "lowest_mixture_of_other_formulas": [{"formula": "LaN", "space_group": "I4mm", "share_of_atoms": 0.375, "formation_energy_eV_per_atom": -1.531, "structure_is_from": "our own calculations"}, {"formula": "YN", "space_group": "Fm-3m", "share_of_atoms": 0.333, "formation_energy_eV_per_atom": -1.959, "structure_is_from": "the Materials Project"}, {"formula": "La3Nb2N6", "space_group": "I4/mmm", "share_of_atoms": 0.229, "formation_energy_eV_per_atom": -1.561, "structure_is_from": "the Materials Project"}, {"formula": "Nb2N", "space_group": "P-31m", "share_of_atoms": 0.062, "formation_energy_eV_per_atom": -1.052, "structure_is_from": "the Materials Project"}], "energy_above_that_mixture_meV_per_atom": 62}, "notes_on_the_results": {"notes": ["Through its 6 N, each La shares edges with 6 La, 4 Y and 2 Nb, and corners with 4 Y and 2 Nb. Through its 6 N, Y shares edges with 6 La, 3 Y and 3 Nb, and corners with 6 La. Through its 6 N, Nb shares edges with 6 La and 6 Y, and corners with 6 La.", "The formation energy is relative to double hcp La, hcp Y (ferromagnetic in r²SCAN, unlike the real metal; the moments lower that metal by about 40 meV per Y atom), bcc Nb and N₂ molecules.", "The LaN in the mixture lies 12 meV per atom below a measured form, which is in space group Fm-3m (COD 1537959).", "No lower state came from starting with parallel spins."]}, "run_times": {"relaxation_and_ground_state": ["The learned potential PET-MAD, first guess at the structure, which DFT may not use (12 atoms): 10 s on 4 vCPUs (Intel Xeon).", "r²SCAN single point, 2 runs (12 atoms): 17 s (60 k-points, spin-polarised) and 17 s (192 k-points, light settings) on 4 vCPUs (AMD EPYC).", "r²SCAN single point, 3 runs (12 atoms): from 11 s to 11 s (both of those: 192 k-points, spin-polarised, light settings) on 16 vCPUs, summing to 33 s.", "r²SCAN relaxation (12 atoms, 6×6×6 k-mesh, 5 steps): 16 s on 16 vCPUs (AMD EPYC).", "r²SCAN single point with band energies (12 atoms, 256 k-points, bands at 366 k-points): 19 s on 16 vCPUs (AMD EPYC).", "Together these used 21 vCPU-minutes."]}}